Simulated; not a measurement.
{"formula": "Ru6CuP4", "space_group": "P-6m2", "property": "orbital make-up of the electronic states", "method": {"name": "r²SCAN, with Löwdin's projections of the states", "program": "our DFT code", "known_error": "In our tests on 61 crystals, our DFT code and VASP agreed within 0.05 eV on a centre and 1 point on a share nine times in ten, but another choice of orbitals often changes a share by 10 to 60% of itself, and typically moves a centre by 0.1 eV, or by 0.3 for an early metal's d and 0.7 for a metal's p."}, "notes": ["Our DFT code projects the states on free atoms' orbitals, made orthogonal by Löwdin's method, and our own script averages over energy, so counts and shares are approximate.", "A shell's centre is the mean energy of the middle 80% of its filled states, over all its element's atoms, and its marks are the means around their 10% and 90% points. Its count includes its share of the bonds, so a formally empty shell has one too.", "Energies are from the Fermi level, and states are counted down to −12 eV, or −17 for P 3p. A shell may have gaps between its marks, so its centre is a mean and needn't be a level. Weight in a distant band can pull a mark far out, and the centre too.", "Densities of states are of both spins, and are converged to about 5%, except beside narrow peaks and in dips. Those at the Fermi level are averaged over about 0.1 eV, so beside a steep edge they take in its tail.", "The rest of the states lies in shells that aren't named, such as most elements' outer s, or in no orbital, as between the atoms. Most metals' empty p shells aren't projected on, so their neighbours' counts and shares take in part of that weight."], "structure": {"cell": {"a": 7.024, "c": 3.43}, "sites": [["Ru", "3j", 0.5389, 0.4611, 0], ["Ru", "3k", 0.1921, 0.8079, 0.5], ["Cu", "1a", 0, 0, 0], ["P", "1c", "1/3", "2/3", 0], ["P", "3k", 0.8176, 0.1824, 0.5]], "relaxed_in": "r²SCAN", "starting_structure": "a calculated one from the Alexandria database"}, "values": {"filled_shells": {"Ru 4d": {"electrons_per_atom": 7.3, "centre_eV": -2.83, "lower_mark_eV": -6.1, "upper_mark_eV": -0.6}, "Cu 3d": {"electrons_per_atom": 9.8, "centre_eV": -2.28, "lower_mark_eV": -3.5, "upper_mark_eV": -1.3}, "P 3p": {"electrons_per_atom": 3.4, "centre_eV": -5.2, "lower_mark_eV": -7.1, "upper_mark_eV": -1.9}}, "states_at_the_fermi_level_per_eV_per_atom": 0.37, "mean_states_per_eV_per_atom_in_ranges_from_the_fermi_level": {"−1.5 to 0 eV": 1.05, "−0.3 to 0 eV": 0.57, "0 to 0.3 eV": 0.4, "0 to 1.5 eV": 0.43}, "shares_at_the_fermi_level_percent": {"Ru 4d": 80, "P 3p": 7, "Cu 3d": 3, "the rest": 10}, "states_at_the_fermi_level_per_eV_per_atom_of_its_element": {"Ru 4d": 0.55, "Cu 3d": 0.1, "P 3p": 0.077}}, "ground_state": {"method": "r²SCAN", "program": "our DFT code", "energy_above_hull_meV_per_atom": 80, "magnetic_order": "none"}, "notes_on_the_results": {"notes": ["Within 1.5 eV of the Fermi level the density of states, per eV and atom and averaged over about 0.1 eV, is highest (1.42) at −1.20 eV. Within 1.5 eV of the Fermi level it is lowest (0.24) at +1.00 eV."]}, "run_times": {"this_property": ["Our DFT code, r²SCAN single point with density of states (11 atoms, 360 k-points, 2,299-point k-mesh for the density of states): 26 s on 16 vCPUs (AMD EPYC)."]}}